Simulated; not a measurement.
{"formula": "ZnBeGe2N4", "space_group": "I-4", "property": "quasiparticle band gap", "method": {"name": "G₀W₀ from r²SCAN with the DFT code's correction for the incomplete basis and the self-energy's off-diagonal terms, without phonons or spin–orbit coupling, but for the values that name the coupling", "program": "The DFT code, with the basis correction and the off-diagonal terms from", "known_error": "In our tests on 8 compounds of Zn, G₀W₀ from r²SCAN with the basis correction and the self-energy's diagonal alone missed 4 measured band gaps by 0.3 eV on average (by 11% in the median) and by 0.6 at worst, and was too wide in 3 and too narrow in 1. It lay from 0.13 eV below to 1.20 eV above the 4 measured optical gaps, which excitons can lower, and differed from them by 18% in the median. Spin–orbit coupling was included in those tests. This record also has the off-diagonal terms, which usually narrow the gaps of Zn's oxides. With them and with spin–orbit coupling, in 3 compounds of Zn, G₀W₀ from r²SCAN missed 3 measured band gaps by 0.2 eV on average (by 9% in the median) and by 0.3 at worst, and was too wide in 2 and too narrow in 1."}, "notes": ["For the gap with spin–orbit coupling, each band edge is moved as the coupling moves it in r²SCAN.", "Excitons absorb light below this gap: by some tens of meV in a covalent semiconductor, by up to several tenths of an eV in an oxide, and by 1 to 4 eV where molecular ions or separate groups, such as NO₂⁻ or VO₄³⁻, hold them."], "values": {"band_gap_eV": 4.25, "gap_type": "direct", "valence_top_at": "Γ", "conduction_bottom_at": "Γ", "least_direct_gap_eV": 4.25, "numerical_error_eV": 0.25, "quasiparticle_weight_at_valence_top": 0.79, "quasiparticle_weight_at_conduction_bottom": 0.82, "gap_between_the_same_states_in_r²SCAN_eV": 2.91, "gap_between_the_same_states_with_bare_exchange_eV": 11.2, "band_gap_with_spin_orbit_eV": 4.25, "least_direct_gap_with_spin_orbit_eV": 4.25}, "structure": {"cell": {"a": 4.352, "c": 8.648}, "sites": [["Zn", "2a", 0, 0, 0], ["Be", "2c", 0, 0.5, 0.25], ["Ge", "2b", 0, 0, 0.5], ["Ge", "2d", 0, 0.5, 0.75], ["N", "8g", 0.2286, 0.2429, 0.3658]], "relaxed_in": "r²SCAN", "starting_structure": "a calculated one from the Open Quantum Materials Database"}, "ground_state": {"method": "r²SCAN", "program": "dft", "energy_above_hull_meV_per_atom": 38, "band_gap_eV": 2.91, "magnetic_order": "none"}, "notes_on_the_results": {"notes": ["On 75 k-points, with the screening and the empty bands cut off at 100 eV, G₀W₀'s gap is an unconverged 4.05 eV between the two states that form the edges with the basis correction, but before the bands mix. Extrapolating the mesh, from 32 and 75 points, changes that by −0.01 eV. The DFT code's own correction for the incomplete basis, taken from two further runs on that finer mesh, one without it and one with it and with the program's own choice of bands and screening cutoff, changes it by +0.24 eV. The self-energy's off-diagonal terms, which let the bands mix, are from one more run on that mesh, and change the gap by −0.04 eV. The numerical error is about ±0.25 eV, mostly from the basis. The basis's share of that error isn't measured for this crystal, but is taken as 40% of the correction, and at least 0.25 eV. That of the mixing isn't estimated, and is left out.", "Where r²SCAN mixes Zn's filled 3d levels into the valence top, the off-diagonal terms can undo part of that and raise the top, though no second code has checked by how much.", "The weights Z, the gaps between the same states and any remark on the bands' order are for the states before they mix.", "The compact d levels of Zn converge very slowly with the basis in GW, so where they form a band edge, the gap rests on the DFT code's correction for that basis, and may be off by a few tenths of an eV. Its accuracy isn't established for Zn, where the error may be larger.", "Spin–orbit coupling changes r²SCAN's gap by under 0.02 eV.", "The quasiparticle equation is linearised, but for the off-diagonal terms' effect, which is the difference between its roots with and without them. The weights Z are from the runs without the basis correction.", "The DFT code gives the quasiparticle levels and their correction for the basis, and our own scripts extrapolate them in k-points and interpolate them onto a denser mesh of k-points."]}, "run_times": {"this_property": ["G₀W₀@r²SCAN quasiparticle energies with their ground state, 2 runs (8 atoms, 217 bands, 100 eV screening cutoff): 6 s (32 k-points) and 14 s (75 k-points) on 4 vCPUs (AMD EPYC).", "r²SCAN single point with band energies (8 atoms, 128 k-points, bands at 13 k-points): 7 s on 4 vCPUs (Intel Xeon Platinum 8259CL).", "G₀W₀@r²SCAN quasiparticle energies without the basis correction, with their ground state (8 atoms, 75 k-points, 217 bands, 100 eV screening cutoff): 73 s on 4 vCPUs (Intel Xeon).", "G₀W₀@r²SCAN quasiparticle energies with the basis correction, with their ground state (8 atoms, 75 k-points, 159 bands, 101 eV screening cutoff): 86 s on 4 vCPUs (Intel Xeon).", "G₀W₀@r²SCAN quasiparticle energies with the basis correction and off-diagonal terms, with their ground state (8 atoms, 75 k-points, 159 bands, 101 eV screening cutoff): 67 s on 4 vCPUs (Intel Xeon).", "r²SCAN+SOC single point with band energies (8 atoms, 128 k-points, with a search for the band edges over many further k-points): 8 s on 16 vCPUs (AMD EPYC).", "Together these used 19 vCPU-minutes."]}}